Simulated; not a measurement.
{"formula": "Be3Mn4Si3O12S", "space_group": "P-43n", "property": "the elastic constants, and the bulk, shear and Young's moduli, in HSE06", "method": {"name": "small strains in HSE06, starting from the crystal as relaxed in HSE06", "program": "dft", "run_in": "HSE06", "as_run": ["The DFT code strained the relaxed crystal in HSE06. Its stresses aren't corrected for its coarse k-mesh, since we make no such correction for a magnetic insulator."], "in_general": "The crystal is relaxed in HSE06, with D3 dispersion if its ground state is in HSE06+D3 or has layers, chains or molecules, and strained slightly along each independent direction, in its magnetic order. Each cell's atoms are relaxed on a coarse k-mesh, and r²SCAN's change of stress on a fine one corrects for that, except in magnetic, correlated or nearly gapless insulators. The moduli are Hill's means at 0 K. The DFT code relaxes the crystal and each strained cell's atoms, and gives the stresses. Our own scripts combine them and fit the constants."}, "notes": ["The DFT code strained the relaxed crystal in HSE06. Its stresses aren't corrected for its coarse k-mesh, since we make no such correction for a magnetic insulator."], "values": {"bulk_modulus_in_HSE06_in_GPa": 122, "shear_modulus_in_HSE06_in_GPa": 49, "Young's_modulus_in_HSE06_in_GPa": 130}, "structure": {"cell": {"a": 8.283}, "sites": [["Be", "6c", 0.25, 0.5, 0], ["Mn", "8e", 0.1704, 0.1704, 0.1704], ["Si", "6d", 0.25, 0, 0.5], ["O", "24i", 0.0835, 0.3593, 0.6411], ["S", "2a", 0, 0, 0]], "relaxed_in": "HSE06", "starting_structure": "a calculated one from the Materials Project"}, "notes_on_the_results": {"notes": ["Elastic constants in GPa (atoms relaxed under strains of about 1%, averaged over magnetic domains): C₁₁ = 175, C₁₂ = 95.4, C₄₄ = 56.4.", "A polycrystal, by Hill's mean: bulk modulus 122 GPa, shear modulus 49.0 GPa, Young's modulus 130 GPa, Poisson's ratio 0.32."]}, "run_times": {"this_calculation": ["HSE06 relaxation in a fixed cell for the elastic constants, 5 runs (46 atoms, 8 k-points, spin-polarised): from 96 s to 2.9 min (both of those: 5 steps) on 16 vCPUs, summing to 12 min."]}}